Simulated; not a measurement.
{"formula": "Ca5Si4", "space_group": "C2/m", "property": "electric field gradients and quadrupole couplings", "method": {"name": "r²SCAN", "program": "dft", "known_error": "In our tests on 74 crystals, 83 quadrupole couplings of various elements lay typically 10% from the measured ones, and within 25% four times in five, though small ones can be far off."}, "notes": ["The gradients are for atoms at rest. Vzz is the tensor's principal value of largest size. A coupling is the size of eQVzz/h, for the isotope's tabulated quadrupole moment Q (Stone, IAEA, INDC(NDS)-0833, 2021). A site's number counts its element's sites in the structure's order."], "caution": "Some of these results are doubtful; see the notes after them.", "values": {"sites": {"Ca1": {"Vzz_1e21_V_per_m2": 7.38, "asymmetry": 0.24, "Vzz_axis": "at 88° to its shortest bond (to Si)", "isotope": "43Ca", "quadrupole_coupling_size_MHz": 7.28, "highest_NQR_line_MHz": 1.55}, "Ca2": {"Vzz_1e21_V_per_m2": -0.6, "asymmetry": 0.09, "Vzz_axis": "along c", "isotope": "43Ca", "quadrupole_coupling_size_MHz": 0.593, "highest_NQR_line_MHz": 0.127}, "Ca3": {"Vzz_1e21_V_per_m2": 0.87, "asymmetry": 0.61, "Vzz_axis": "along b", "isotope": "43Ca", "quadrupole_coupling_size_MHz": 0.863, "highest_NQR_line_MHz": 0.178}, "Si1": {"Vzz_1e21_V_per_m2": -2.87, "asymmetry": 1.0}, "Si2": {"Vzz_1e21_V_per_m2": -2.59, "asymmetry": 0.84}}}, "structure": {"cell": {"a": 10.653, "b": 4.576, "c": 9.902, "beta": 111.62}, "sites": [["Ca", "2a", 0, 0, 0], ["Ca", "4i", 0.1025, 0, 0.3967], ["Ca", "4i", 0.2419, 0, 0.823], ["Si", "4i", 0.3953, 0, 0.3907], ["Si", "4i", 0.4517, 0, 0.1736]], "relaxed_in": "r²SCAN", "starting_structure": "a calculated one from the Alexandria database"}, "ground_state": {"method": "r²SCAN", "program": "dft", "energy_above_hull_meV_per_atom": 32, "magnetic_order": "none"}, "notes_on_the_results": {"notes": ["At Si1 and Si2, a coarser mesh of k-points may change the gradient by up to a quarter, or by 0.04 × 10²¹ V/m² where it is small.", "Where the asymmetry is near 1, Vzz's sign and axis say little."]}, "run_times": {"this_property": ["r²SCAN single point with electric field gradients, 2 runs (9 atoms): 12 s (960 k-points) and 20 s (1,944 k-points) on 16 vCPUs (AMD EPYC)."]}}